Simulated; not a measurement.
{"material": "amorphous Si₇₁H₂₄B₅ at 1.995 g/cm³", "nominal_atomic_percent": {"B": 5.0, "H": 24.0, "Si": 71.0}, "how_its_cells_were_made": "Learned potentials (NEPs) cooled 6 melts of about 119 atoms (starting temperature 2100 to 2500 K) at 4.6 to 80 K/ps, at the stated density. Of several coolings of each, the amorphous one of lowest energy was annealed by the learned potential PET-MAD. The amorphous ones were 6 from NEP89. VASP, in r²SCAN+rVV10 without spin, then relaxed each glass's atoms at 0 K. Springs hindered gas molecules from forming while it was hot. The density is an input. So fast a quench leaves far more dangling bonds than a real film has, and the composition may really crystallise or unmix.", "caution": "Some of these results are doubtful; see the notes after them.", "cell": "Number 6 of 6. One cell's values scatter about the glass's.", "atoms_in_the_cell": {"B": 6, "H": 30, "Si": 87}, "structure": {"method": "A learned potential's quench, last relaxed in r²SCAN+rVV10 by our DFT code.", "cubic_cell_side_angstrom": 12.832, "positions_angstrom": {"B": [[2.85, 8.2, 7.29], [3.64, 10.01, 10.4], [5.39, 10.62, 7.73], [5.24, 10.79, 10.94], [4.69, 11.13, 9.32], [9.74, 12.09, 2.96]], "H": [[11.73, 0.12, 6.67], [1.81, 8.82, 7.33], [3.51, 12.62, 5.31], [7.92, 11.95, 7.92], [2.67, 9.48, 4.64], [5.32, 8.21, 8.93], [4.78, 10.97, 6.75], [8.86, 0.08, 3.11], [8.68, 10.28, 11.24], [12.22, 8.35, 9.88], [0.96, 11.69, 4.34], [5.42, 4.17, 4.28], [3.93, 12.04, 9.07], [6.48, 12.77, 9.61], [12.36, 8.63, 7.08], [11.32, 1.22, 9.34], [5.51, 1.64, 3.12], [6.2, 10.07, 10.79], [9.85, 11.35, 3.91], [8.13, 12.7, 5.4], [7.29, 11.19, 4.22], [5.05, 11.75, 3.59], [3.57, 8.78, 10.75], [7.92, 9.8, 9.29], [6.28, 9.83, 7.53], [10.33, 10.02, 9.21], [4.66, 3.79, 0.31], [0.69, 10.99, 7.46], [9.54, 10.38, 6.2], [10.54, 11.94, 8.67]], "Si": [[3.91, 4.97, 6.27], [7.68, 5.69, 5.99], [10.73, 5.53, 9.87], [10.18, 3.8, 4.19], [7.16, 6.0, 2.39], [0.61, 4.93, 7.12], [9.31, 8.95, 6.58], [7.1, 7.03, 11.2], [5.98, 5.25, 7.5], [11.45, 0.31, 2.68], [6.11, 10.71, 3.43], [9.34, 3.78, 10.69], [6.86, 10.48, 1.2], [5.66, 3.28, 11.84], [8.18, 2.65, 3.67], [9.84, 2.16, 12.44], [4.07, 9.25, 8.47], [3.34, 6.16, 2.19], [11.62, 12.6, 9.44], [4.14, 2.25, 3.17], [3.12, 2.95, 5.13], [1.24, 6.62, 1.08], [6.66, 1.3, 12.57], [9.32, 2.23, 7.1], [0.98, 10.23, 1.54], [12.22, 7.11, 4.26], [11.61, 0.89, 0.39], [7.78, 1.3, 5.56], [5.33, 7.41, 2.16], [0.72, 12.14, 2.93], [2.48, 0.22, 11.63], [9.24, 11.48, 11.93], [8.32, 4.66, 0.93], [12.74, 4.67, 0.52], [1.05, 3.28, 3.86], [10.58, 5.46, 0.95], [4.34, 3.58, 10.0], [11.47, 11.93, 11.67], [10.65, 7.51, 12.48], [6.18, 3.1, 8.48], [0.67, 1.58, 12.18], [6.87, 4.51, 4.13], [0.63, 2.9, 10.19], [11.53, 1.59, 6.5], [3.53, 12.25, 0.74], [12.8, 4.97, 11.01], [2.45, 0.83, 2.27], [7.43, 4.79, 11.68], [5.62, 12.01, 12.63], [12.58, 8.32, 2.24], [6.12, 8.38, 0.18], [4.26, 9.51, 12.28], [8.18, 2.34, 1.31], [2.1, 1.01, 7.97], [1.57, 6.62, 11.5], [0.3, 10.36, 12.12], [0.9, 5.43, 4.8], [5.53, 6.69, 9.46], [11.84, 2.14, 4.19], [3.61, 3.92, 1.6], [11.26, 5.69, 7.54], [5.84, 1.33, 6.92], [5.59, 8.6, 4.27], [11.35, 7.78, 6.38], [1.49, 2.94, 1.34], [0.89, 11.92, 8.62], [0.4, 2.64, 7.8], [3.39, 5.84, 9.96], [1.91, 11.07, 10.56], [6.49, 12.28, 8.2], [3.05, 6.29, 4.52], [3.62, 0.97, 6.22], [7.75, 7.91, 5.16], [3.3, 10.02, 1.5], [2.79, 1.91, 10.01], [8.45, 0.78, 11.14], [8.84, 7.47, 3.11], [2.52, 6.19, 7.78], [3.45, 8.41, 5.34], [9.19, 10.94, 1.38], [9.19, 9.11, 8.94], [8.35, 2.26, 9.24], [10.21, 8.79, 1.58], [9.64, 4.45, 6.39], [9.34, 7.37, 10.52], [12.65, 8.23, 11.32], [10.52, 5.89, 3.23]]}}, "density": {"method": "It's an input.", "g_per_cm3": 1.99}, "pressure": {"method": "The static pressure at that density, in r²SCAN+rVV10 by our DFT code.", "known_error": "It was within 1.5 GPa of VASP's in 19 films. It depends on the quench, and isn't a prediction of a deposited film's stress.", "gpa": -0.6}, "thermal_conductivity": {"method": "Calculated by the harmonic theory of Allen and Feldman, in r²SCAN+rVV10 without spin, by our plane-wave PAW DFT code. That relaxed the cell's atoms again at its volume, to 0.003 eV/Å, and found its force constants by perturbation theory, at 500 eV and the k-point (¼, ¼, ¼). They were interpolated to 4×4×4 wavevectors. The long-ranged forces of the Born charges are left out in this cell, where the filled and empty levels at that k-point, which may be a defect's, lie within 0.5 eV, and the levels there are smeared by 0.05 eV. A mode's diffusivity sums its couplings to the others by the heat flux, and we gave that sum's delta function a Gaussian's standard deviation of 1.1 meV, which is four spacings of the lower half of the modes. The modes have Bose–Einstein statistics, and the structure is frozen at every temperature. Anharmonicity, the long free paths of sound waves, any electrons' heat and a film's interfaces are left out.", "known_error": "It failed its check, and can read far too low. For 17 films of silicon nitride, silicon and carbon at room temperature, it gave a median 0.7 of the measured value, and 0.4 to 1.0 for eight in ten. It told them apart no better than one constant does. Hydrogenated silicon came out at a third of the measured value, and a bulk diamond-like carbon at under a tenth. Three carbon films read 0.8 to 1.5 at room temperature, and 0.4 to 0.9 at 100 K.", "cautions": ["Some of these results are doubtful; see the notes after them."], "at_300_k_w_per_m_k": 0.552, "along_x_y_and_z_at_300_k_w_per_m_k": [0.589, 0.469, 0.598], "by_temperature_w_per_m_k": {"100 K": 0.343, "150 K": 0.44, "200 K": 0.496, "250 K": 0.53, "300 K": 0.552, "400 K": 0.576, "500 K": 0.588, "600 K": 0.595}, "notes_on_the_results": {"cautions": ["In this cell, halving or doubling the Gaussian changes the value at 100 K by 10%."]}}, "notes_on_the_results": {"caution": ["Some or all of this glass's cells have partly unmixed, into domains about as wide as a cell. So the values can depend on the cell's size, and needn't be a uniform glass's."]}, "run_times": ["r²SCAN+rVV10 relaxation, perturbation theory and Allen–Feldman sums in our DFT code (123 atoms): 2,673 s on 16 vCPUs (AMD EPYC)."]}